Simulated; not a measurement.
{"material": "Hf0.5Zr0.5O2 with Te on 12.5% of the cation sites, stress-free", "series": ["Hf0.5Zr0.5O2 with 4 X on cation sites, in a cell of 32 formula units, stress-free: the element X changes", "Hf0.5Zr0.5O2 with n Te on cation sites, in a cell of 32 formula units, stress-free: the number n changes", "Fluorite oxides with 4 Te on cation sites, in a cell of 32 formula units, stress-free: the host changes"], "method": "Plane-wave PAW DFT in our DFT code, with static nuclei, in a neutral periodic cell of 32 formula units, Hf14Zr14Te4O64. Structures were searched with the learned potential PET-MAD, which also proposed the steps, and relaxed on r²SCAN+rVV10's forces at the k-point (¼, ¼, ¼). Values in r²SCAN, PBEsol and LDA are each relaxed again in that functional, on its own lattice, and HSE06's are single points on the r²SCAN+rVV10 structures. Energies, gaps and charges are taken on four k-points that include Γ, after a search for lower electronic states, which also tries spin in the main method, and in the others if the gap is narrow. A gap is between the last filled and the first empty level there, a defect's included. The smooth cutoff is centred at 570 eV, or 510 eV in HSE06. The cell's edges are free and its angles held, but for the monoclinic phase's own. The polar phase's long axis is a, its polar and spacer layers alternate along b, and its polar axis is c. Space groups are those of the pure oxides. Each phase was tested for a plateau by relaxing its atoms further, towards 0.001 eV/Å, and then its cell if they moved, and any fall of over 0.5 meV per formula unit was kept. The cations are in one fixed quasi-random arrangement. Coordinations are Hoppe's effective ones, with their weighted bond lengths. The search for the tetragonal phase leans against forms in which Hf and Zr lose their eighth bond, and of two searches for a sevenfold phase, one that keeps it whole is preferred to one that half collapses. Two cells' levels are lined up by the mean electrostatic potential at their O atoms. There is no vibrational, surface or interface energy.", "known_errors": ["The checks against measurements give mean differences, for r²SCAN+rVV10 unless another method is named. Our marks were set beforehand. A value's is in brackets, and changes between compositions or stresses have to be within 50% of their size, with 80% going the right way.", "The polar phase's lattice constants, against measured ones of HfO2 with Ce, Y or Zr and of ZrO2: 0.6% off on 16 values (mark 1%). This met our marks.", "The HSE06 gap, against a film of Hf0.5Zr0.5O2: 6% too high on 1 value (mark 10%). This met our marks.", "The tetragonal phase's energy over the monoclinic's at 0 K, against the heats of that change in hot HfO2 and ZrO2: 28% too high on 2 values (mark 30%); the change is 98% off. This missed our marks.", "Whether the dopants with which one lab found a high remanent polarisation (Y, La, Sr, Ba, Nd, Sm and Er) favour polar over monoclinic HfO2, at 6.25%, more than those with a low one (Al, Ga, In, Mg, Co and Ni): 42 of 42 pairs go the right way. This met our marks. The order within either group wasn't tested.", "Which way HfO2's phases move with more Y, Sr, Ba, Mg or Ce, against experiment: 5 of 6 go the right way. This met our marks. The wrong one is Mg's.", "Other dopants weren't checked, nor the effects of vacancies or strain.", "VASP's r²SCAN+rVV10 differs by 6% on 23 energies (of 36 meV per formula unit on average).", "In undoped crystals, on 33 energies (of 47 meV per formula unit on average), the differences from the RPA are 6% for r²SCAN+rVV10, 33% for r²SCAN, 13% for PBEsol, 35% for LDA and 50% for HSE06.", "A doped cell's stress-free phases are searched twice, the second time harder. So a lower form may remain.", "Another quasi-random arrangement of the dopants changed 84 energies between phases by 24% on average, and 28 meV per formula unit at most."], "doubts": ["Some of these results are doubtful; see the notes after them."], "energy_over_the_polar_phase_meV_per_formula_unit": {"monoclinic (P2₁/c)": {"r²SCAN+rVV10": -34.9, "r²SCAN": -54.0, "PBEsol": -54.9, "LDA": -42.5, "HSE06": -70.1, "methods_agree_on_the_sign": "yes"}, "antipolar orthorhombic (Pbca)": {"r²SCAN+rVV10": 10.7, "r²SCAN": 12.7, "PBEsol": 4.9, "LDA": 2.7, "HSE06": 13.8, "methods_agree_on_the_sign": "yes"}, "tetragonal (P4₂/nmc)": {"r²SCAN+rVV10": 61.4, "r²SCAN": 53.8, "PBEsol": 55.9, "LDA": 52.2, "HSE06": 56.5, "methods_agree_on_the_sign": "yes"}, "non-polar orthorhombic (Pbcn)": {"r²SCAN+rVV10": 84.2, "r²SCAN": 49.4, "PBEsol": 80.3, "HSE06": 30.3, "methods_agree_on_the_sign": "yes among these, but there is no value in LDA"}}, "lowest_of_these": {"r²SCAN+rVV10": "monoclinic", "r²SCAN": "monoclinic", "PBEsol": "monoclinic", "LDA": "monoclinic", "HSE06": "monoclinic"}, "r²SCAN+rVV10_over_the_polar_phase_in_two_other_quasi_random_arrangements_searched_once_meV_per_formula_unit": [{"monoclinic": -23.6, "antipolar": 11.7, "Pbcn": 87.4}, {"monoclinic": -42.0, "antipolar": 7.2, "tetragonal": 56.4, "Pbcn": 72.6}], "changes": {"from": "Hf0.5Zr0.5O2, stress-free", "the monoclinic (P2₁/c) phase's energy over the polar phase's, in meV per formula unit": {"r²SCAN+rVV10": 4.0, "r²SCAN": 1.7, "PBEsol": 1.5, "LDA": 1.7, "HSE06": -4.5, "methods_agree_on_the_sign": "no"}, "the antipolar orthorhombic (Pbca) phase's energy over the polar phase's, in meV per formula unit": {"r²SCAN+rVV10": 27.5, "r²SCAN": 25.7, "PBEsol": 18.9, "LDA": 18.6, "HSE06": 24.3, "methods_agree_on_the_sign": "yes"}, "the tetragonal (P4₂/nmc) phase's energy over the polar phase's, in meV per formula unit": {"r²SCAN+rVV10": 7.5, "r²SCAN": -2.6, "PBEsol": 5.4, "LDA": 13.0, "HSE06": 2.3, "methods_agree_on_the_sign": "no"}, "the non-polar orthorhombic (Pbcn) phase's energy over the polar phase's, in meV per formula unit": {"r²SCAN+rVV10": -4.1, "r²SCAN": 2.9, "PBEsol": -5.2, "HSE06": 10.8, "methods_agree_on_the_sign": "no among these, but there is no value in LDA"}, "the polar phase's gap, in eV": {"r²SCAN+rVV10": -1.18, "r²SCAN": -1.14, "PBEsol": -0.99, "LDA": -1.06, "HSE06": -1.46, "methods_agree_on_the_sign": "yes"}, "the polar phase's last filled and first empty levels, in eV": {"HSE06": [1.4, -0.06]}}, "phases": {"polar orthorhombic (Pca2₁)": {"search": "PET-MAD relaxed 51 starts, of which 51 kept this phase, and r²SCAN+rVV10 refined 2.", "r²SCAN+rVV10": {"a_b_c_A": [5.307, 5.069, 5.077], "volume_per_cation_site_A3": 34.14, "by_element": {"Te": {"coordination": 4.6, "bond_A": 2.066, "bader_charge_e": 2.47}, "Hf": {"coordination": 6.8, "bond_A": 2.137, "bader_charge_e": 2.73}, "Zr": {"coordination": 6.7, "bond_A": 2.149, "bader_charge_e": 2.69}, "O": {"coordination": 3.3, "bond_A": 2.134, "bader_charge_e": -1.34}}, "mean_anion_shifts_from_fluorite_A": {"tetragonal_along_a": 0.362, "polar_along_c": 0.267, "antipolar_along_c": 0.313}, "rms_shift_from_the_pure_phase_A": 0.13}, "r²SCAN": {"a_b_c_A": [5.323, 5.082, 5.093]}, "PBEsol": {"a_b_c_A": [5.294, 5.065, 5.073]}, "LDA": {"a_b_c_A": [5.249, 5.028, 5.03]}, "gap_eV": {"r²SCAN+rVV10": 3.4, "r²SCAN": 3.44, "PBEsol": 3.04, "LDA": 2.99, "HSE06": 4.26}}, "monoclinic (P2₁/c)": {"search": "PET-MAD relaxed 51 starts, of which 51 kept this phase, and r²SCAN+rVV10 refined 2.", "r²SCAN+rVV10": {"a_b_c_A": [5.36, 5.159, 5.201], "angles_deg": [90.0, 90.0, 99.1], "volume_per_cation_site_A3": 35.51, "by_element": {"Te": {"coordination": 4.3, "bond_A": 2.042, "bader_charge_e": 2.49}, "Hf": {"coordination": 6.7, "bond_A": 2.133, "bader_charge_e": 2.72}, "Zr": {"coordination": 6.8, "bond_A": 2.145, "bader_charge_e": 2.69}, "O": {"coordination": 3.3, "bond_A": 2.133, "bader_charge_e": -1.34}}}, "r²SCAN": {"a_b_c_A": [5.382, 5.179, 5.204], "angles_deg": [90.0, 90.0, 99.1]}, "PBEsol": {"a_b_c_A": [5.351, 5.156, 5.196], "angles_deg": [90.0, 90.0, 99.4]}, "LDA": {"a_b_c_A": [5.304, 5.113, 5.159], "angles_deg": [90.0, 90.0, 99.5]}, "gap_eV": {"r²SCAN+rVV10": 3.19, "r²SCAN": 3.26, "PBEsol": 2.88, "LDA": 2.82, "HSE06": 4.05}, "last_filled_and_first_empty_levels'_shifts_from_the_polar_phase_eV": {"HSE06": [0.09, -0.12]}}, "antipolar orthorhombic (Pbca)": {"search": "PET-MAD relaxed 51 starts, of which 51 kept this phase, and r²SCAN+rVV10 refined 2.", "r²SCAN+rVV10": {"a_b_c_A": [5.278, 5.056, 5.099], "volume_per_cation_site_A3": 34.02, "by_element": {"Te": {"coordination": 4.7, "bond_A": 2.086, "bader_charge_e": 2.48}, "Hf": {"coordination": 6.9, "bond_A": 2.14, "bader_charge_e": 2.73}, "Zr": {"coordination": 6.8, "bond_A": 2.153, "bader_charge_e": 2.69}, "O": {"coordination": 3.3, "bond_A": 2.14, "bader_charge_e": -1.34}}}, "r²SCAN": {"a_b_c_A": [5.289, 5.074, 5.114]}, "PBEsol": {"a_b_c_A": [5.267, 5.046, 5.094]}, "LDA": {"a_b_c_A": [5.226, 5.006, 5.051]}, "gap_eV": {"r²SCAN+rVV10": 3.22, "r²SCAN": 3.27, "PBEsol": 2.89, "LDA": 2.85, "HSE06": 4.1}, "last_filled_and_first_empty_levels'_shifts_from_the_polar_phase_eV": {"HSE06": [0.05, -0.11]}}, "tetragonal (P4₂/nmc)": {"search": "PET-MAD relaxed 75 starts, of which 75 kept this phase, and r²SCAN+rVV10 refined 6.", "r²SCAN+rVV10": {"a_b_c_A": [5.233, 5.137, 5.118], "volume_per_cation_site_A3": 34.39, "by_element": {"Te": {"coordination": 4.4, "bond_A": 2.053, "bader_charge_e": 2.47}, "Hf": {"coordination": 6.4, "bond_A": 2.121, "bader_charge_e": 2.73}, "Zr": {"coordination": 6.6, "bond_A": 2.154, "bader_charge_e": 2.69}, "O": {"coordination": 3.2, "bond_A": 2.132, "bader_charge_e": -1.34}}, "rms_shift_from_the_pure_phase_A": 0.3, "share_of_Hf_and_Zr_with_eight_bonds_of_those_that_vacancies_allow": 0.39}, "r²SCAN": {"a_b_c_A": [5.297, 5.159, 5.13]}, "PBEsol": {"a_b_c_A": [5.214, 5.124, 5.111]}, "LDA": {"a_b_c_A": [5.155, 5.082, 5.071]}, "gap_eV": {"r²SCAN+rVV10": 3.47, "r²SCAN": 3.64, "PBEsol": 3.09, "LDA": 3.08, "HSE06": 4.39}, "last_filled_and_first_empty_levels'_shifts_from_the_polar_phase_eV": {"HSE06": [-0.33, -0.2]}}, "non-polar orthorhombic (Pbcn)": {"search": "PET-MAD relaxed 51 starts, of which 50 kept this phase, and r²SCAN+rVV10 refined 2.", "r²SCAN+rVV10": {"a_b_c_A": [5.582, 5.046, 5.197], "volume_per_cation_site_A3": 36.59, "by_element": {"Te": {"coordination": 4.8, "bond_A": 2.066, "bader_charge_e": 2.49}, "Hf": {"coordination": 5.9, "bond_A": 2.09, "bader_charge_e": 2.73}, "Zr": {"coordination": 6.0, "bond_A": 2.109, "bader_charge_e": 2.69}, "O": {"coordination": 2.9, "bond_A": 2.096, "bader_charge_e": -1.34}}}, "r²SCAN": {"a_b_c_A": [5.668, 5.022, 5.236]}, "PBEsol": {"a_b_c_A": [5.599, 5.034, 5.197]}, "gap_eV": {"r²SCAN+rVV10": 3.69, "r²SCAN": 3.7, "PBEsol": 3.28, "HSE06": 4.56}, "last_filled_and_first_empty_levels'_shifts_from_the_polar_phase_eV": {"HSE06": [-0.29, 0.02]}}}, "r²SCAN+rVV10_structure_of_the_polar_phase": {"cell_A": [[10.615, 0.0, 0.0], [0.0, 10.137, 0.0], [0.0, 0.0, 10.153]], "fractional_positions": {"Te": "0.0216 0.9917 0.0096; 0.2293 0.4946 0.2561; 0.5193 0.4959 0.5121; 0.4755 0.7598 0.7527", "Hf": "0.0171 0.0088 0.4968; 0.9823 0.2417 0.7507; 0.0114 0.5100 0.5006; 0.9789 0.7363 0.2491; 0.2662 0.2365 0.5024; 0.2638 0.7366 0.4940; 0.4903 0.2434 0.2509; 0.4802 0.2364 0.7522; 0.5180 0.5136 0.9927; 0.4864 0.7416 0.2501; 0.7353 0.0133 0.7503; 0.7652 0.2453 0.9994; 0.7694 0.2391 0.4997; 0.7630 0.7420 0.9994", "Zr": "0.9808 0.2393 0.2486; 0.0149 0.5148 0.9978; 0.9867 0.7438 0.7454; 0.2402 0.0129 0.2510; 0.2309 0.0175 0.7493; 0.2657 0.2447 0.9966; 0.2319 0.5073 0.7452; 0.2641 0.7343 0.0036; 0.5185 0.0142 0.0020; 0.5172 0.0101 0.4975; 0.7348 0.0086 0.2491; 0.7316 0.5124 0.2478; 0.7423 0.5109 0.7511; 0.7671 0.7427 0.4962", "O": "0.1380 0.1457 0.1253; 0.1174 0.1454 0.3744; 0.1316 0.1428 0.6189; 0.1318 0.1658 0.8621; 0.0606 0.4127 0.1846; 0.1874 0.4105 0.4267; 0.0666 0.4082 0.6756; 0.1868 0.4196 0.9442; 0.1146 0.6683 0.1136; 0.1105 0.6417 0.3742; 0.1293 0.6481 0.6202; 0.1167 0.6429 0.8675; 0.0617 0.9155 0.1823; 0.1832 0.9091 0.4274; 0.0663 0.9148 0.6814; 0.1845 0.9128 0.9344; 0.3894 0.1134 0.1252; 0.3687 0.1068 0.3760; 0.3804 0.1032 0.6247; 0.3692 0.1046 0.8754; 0.3141 0.3293 0.2001; 0.4373 0.3292 0.4447; 0.3120 0.3303 0.6849; 0.4328 0.3429 0.9288; 0.3985 0.6239 0.1092; 0.3575 0.6215 0.3586; 0.3594 0.5826 0.6085; 0.3656 0.6068 0.8685; 0.3183 0.8491 0.1731; 0.4343 0.8413 0.4345; 0.3121 0.8375 0.6825; 0.4337 0.8449 0.9189; 0.6336 0.1486 0.1252; 0.6183 0.1460 0.3738; 0.6336 0.1490 0.6258; 0.6123 0.1473 0.8771; 0.5611 0.4133 0.1786; 0.6834 0.4058 0.4282; 0.5608 0.4094 0.6802; 0.6824 0.4108 0.9272; 0.6357 0.6427 0.1185; 0.6340 0.6675 0.3599; 0.6536 0.6264 0.6140; 0.6215 0.6484 0.8735; 0.5670 0.9125 0.1810; 0.6864 0.9188 0.4397; 0.5605 0.9247 0.6917; 0.6880 0.9150 0.9332; 0.8765 0.1071 0.1260; 0.8687 0.1053 0.3748; 0.8852 0.1061 0.6219; 0.8530 0.1245 0.8640; 0.8157 0.3418 0.1785; 0.9343 0.3394 0.4295; 0.8178 0.3442 0.6726; 0.9331 0.3463 0.9266; 0.8783 0.6047 0.1248; 0.8698 0.6021 0.3747; 0.8908 0.6093 0.6245; 0.8675 0.6112 0.8741; 0.8159 0.8394 0.1813; 0.9354 0.8410 0.4287; 0.8150 0.8427 0.6865; 0.9388 0.8310 0.9422"}}, "notes_on_the_results": {"doubts": ["The cell that is listed as tetragonal is so only on average. It has distorted with the cell's own period, and only 39% of the Hf and Zr that could have eight bonds keep them. An undistorted tetragonal phase would lie higher.", "In LDA, the Pbcn phase relaxed to a structure nearer to the polar phase. It ended 0.10 Å rms from the pure polar phase, with 0 atoms over 0.7 Å from its sites, and 3% of the way to another variant of it."]}, "run_times": ["one phase's search with PET-MAD, and its r²SCAN+rVV10 relaxations in our DFT code, 20 runs (96 atoms): 162 to 975 s each on 8 vCPUs (AMD EPYC).", "tighter r²SCAN+rVV10 relaxations of the phases in our DFT code, 14 runs (96 atoms): 67 to 460 s each on 8 vCPUs (AMD EPYC, Intel Xeon).", "r²SCAN+rVV10 single points in our DFT code, with a search for lower electronic states and Bader charges (96 atoms): 816 s on 16 vCPUs (AMD EPYC).", "the phases, bands and saddle relaxed again in r²SCAN, in our DFT code, with steps from PET-MAD (96 atoms): 3,062 s on 8 vCPUs (AMD EPYC).", "tighter r²SCAN relaxations of the phases in our DFT code (96 atoms): 883 s on 8 vCPUs (Intel Xeon).", "r²SCAN single points in our DFT code, with a search for lower electronic states (96 atoms): 403 s on 16 vCPUs (AMD EPYC).", "the phases, bands and saddle relaxed again in PBEsol, in our DFT code, with steps from PET-MAD (96 atoms): 1,330 s on 8 vCPUs (AMD EPYC).", "tighter PBEsol relaxations of the phases in our DFT code (96 atoms): 276 s on 8 vCPUs (Intel Xeon).", "PBEsol single points in our DFT code, with a search for lower electronic states (96 atoms): 82 s on 16 vCPUs (AMD EPYC).", "the phases, bands and saddle relaxed again in LDA, in our DFT code, with steps from PET-MAD (96 atoms): 2,546 s on 8 vCPUs (AMD EPYC).", "tighter LDA relaxations of the phases in our DFT code (96 atoms): 137 s on 8 vCPUs (AMD EPYC).", "LDA single points in our DFT code, with a search for lower electronic states (96 atoms): 255 s on 16 vCPUs (Intel Xeon).", "HSE06 single points in our DFT code, with a search for lower electronic states (96 atoms): 84 s on one H200.", "r²SCAN+rVV10 single points in our DFT code, with a search for lower electronic states, 3 runs (96 atoms): 100 to 205 s each on 16 vCPUs (AMD EPYC).", "HSE06 single points in our DFT code, with a search for lower electronic states (96 atoms): 83 s on one H100."]}